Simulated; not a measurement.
{"formula": "Li3NpHf2S6", "space_group": "C2/m", "property": "magnetic ground state among collinear orders", "method": {"name": "r²SCAN", "program": "dft", "known_error": "On compounds of Ce, Yb and the actinides in our tests, it told rightly whether a magnet has a net moment or is an antiferromagnet in 29 of 41, and gave moments to 30 of 43 that have no magnetic order."}, "notes": ["The moments are spins alone, and a site's is that within a sphere whose radius is about 0.4 of its atom's shortest bond.", "The values with spin–orbit coupling rest on a further run, with no atom moved and the spins started along c. All the others leave it out. A small change in an actinide's spin doesn't show that the coupling matters little.", "A partly filled 5f shell has several states in r²SCAN, and a calculation can end in one that is up to 0.1 eV per atom above the lowest, with another gap and another ranking of the magnetic orders. In our tests, r²SCAN's volumes for metals with moments on uranium, plutonium or americium ran from 6% too small to 15% too large.", "The moments on neptunium are the spins alone, without the orbital moment, which opposes the spin and is usually as large or larger. The real moments on neptunium, and their order, may be quite different, and in many such metals they vanish.", "The fillings of the 5f orbitals in these states weren't compared, so some of the difference between them may not be a coupling of the spins.", "DFT can miss strong correlation in the 5f bands of neptunium, so the real states at the Fermi level may be quite different.", "r²SCAN can give a metal moments that are too large, or that the real one lacks, and can choose the wrong order."], "caution": "Some of these results are doubtful; see the notes after them.", "structure": {"cell": {"a": 6.437, "b": 11.146, "c": 6.568, "beta": 109.18}, "sites": [["Li", "2a", 0, 0, 0], ["Li", "4g", 0, 0.3346, 0], ["Np", "2d", 0, 0.5, 0.5], ["Hf", "4h", 0, 0.1666, 0.5], ["S", "4i", 0.2291, 0, 0.751], ["S", "8j", 0.2393, 0.1777, 0.2516]], "relaxed_in": "r²SCAN", "starting_structure": "a calculated one from the Alexandria database"}, "values": {"magnetic_order": "antiferromagnetic", "kind_of_order_is_decided_in_this_method": true, "net_moment_μB_per_formula_unit": 0.0, "site_moments_μB": {"Np": [3.51, -3.51], "Hf": [0.05, -0.05]}, "with_spin_orbit": {"sizes_of_spin_moments_μB": {"Np": 3.34}}, "without_it_on_the_same_k_points": {"sizes_of_spin_moments_μB": {"Np": 3.52}}, "list_of_orders": [{"order": "the ground state's order (spins opposed in 2/3 of the Np–Np pairs at 6.44 Å and none at 6.57 Å)", "energy_meV_per_magnetic_atom": -45}, {"order": "spins opposed in 2/3 of the Np–Np pairs at 6.44 Å and all at 6.57 Å", "energy_meV_per_magnetic_atom": -41}, {"order": "parallel spins", "energy_meV_per_magnetic_atom": 0}, {"order": "spins opposed in none of the Np–Np pairs at 6.44 Å and all at 6.57 Å", "energy_meV_per_magnetic_atom": 1.6}]}, "ground_state": {"method": "r²SCAN", "program": "dft", "energy_above_hull_meV_per_atom": 56}, "notes_on_the_results": {"notes": ["By their coarse meshes of k-points, the list's energies can be several meV off.", "Spins are opposed in 2/3 of the Np–Np pairs at 6.44 Å and in none at 6.57 Å. The spins form alternating (010) layers, 5.6 Å apart. With its spins parallel, the net moment is 4.14 μB per formula unit, which counts the spin outside the spheres too.", "This is the lowest state found from six collinear starts. The list's distances and energies, per Np, are from rougher runs with fewer k-points, on the structure relaxed from parallel spins. With the full k-points, and relaxed only where that promised a gain, this state lies 46 meV per Np below parallel spins. Relaxing this order promised next to no gain, so its structure is the one to which the parallel start relaxed. The list leaves out further states, from −34 up."]}}